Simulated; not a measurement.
{"formula": "MnPd5Zn6", "space_group": "Immm", "property": "Bader charges", "method": {"name": "r²SCAN, with Bader's analysis of the density", "program": "our DFT code", "known_error": "In our tests on over 100 crystals, our DFT code's and VASP's mean charges of an element differed by 0.01 e in the median, and by about 0.3 e at most, in perchlorates, where our DFT code's match a calculation with all the electrons."}, "notes": ["Sites are numbered by element in the order of the structure's list, and are given only where an element's atoms differ by 0.05 e or more.", "A Bader charge is not an oxidation state: in a salt it's usually smaller, and in an alloy it also counts how the atoms share the space.", "Our own script averages the atoms' charges, and gives any maximum of the density on a bond between two like atoms of a non-metal or metalloid to those atoms.", "Electrons between the atoms, as in an electride, count as an atom's unless the density has a maximum there.", "The remaining notes are on the crystal's structure and ground state.", "r²SCAN can give a metal moments that are too large, or that the real one lacks, and can choose the wrong order."], "caution": "The crystal's structure or ground state is in some doubt; see the notes after the results.", "structure": {"cell": {"a": 4.027, "b": 6.918, "c": 12.098}, "sites": [["Mn", "2a", 0, 0, 0], ["Pd", "2d", 0.5, 0, 0.5], ["Pd", "4i", 0, 0, 0.3282], ["Pd", "4j", 0.5, 0, 0.155], ["Zn", "4h", 0, 0.2359, 0.5], ["Zn", "8l", 0, 0.2576, 0.17]], "relaxed_in": "r²SCAN", "starting_structure": "a calculated one from the Alexandria database"}, "values": {"mean_charges_e": {"Mn": 0.68, "Pd": -0.56, "Zn": 0.36}, "charges_of_unlike_sites_e": {"Pd1": -0.55, "Pd2": -0.48, "Pd3": -0.65, "Zn1": 0.31, "Zn2": 0.38}, "mean_basin_volumes_Å3": {"Mn": 12.1, "Pd": 17.1, "Zn": 11.8}}, "ground_state": {"method": "r²SCAN", "program": "our DFT code", "energy_above_hull_meV_per_atom": 7, "magnetic_order": "ferromagnetic", "kind_of_order_is_decided_in_this_method": false}, "notes_on_the_results": {"notes": ["The remaining notes are on the crystal's structure and ground state.", "The magnetic order is undecided, since the lowest states are too close to rank with confidence."]}, "run_times": {"this_property": ["Our DFT code, r²SCAN single point with Bader charges (12 atoms, 480 k-points, spin-polarised): 45 s on 16 vCPUs (AMD EPYC)."]}}